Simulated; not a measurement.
{"formula": "NbRhGe", "space_group": "F-43m", "property": "band gap under pressure", "method": {"name": "r²SCAN, from cells of slightly less and more volume with the shape and atoms relaxed, at 0 K", "program": "dft", "known_error": "In our tests of r²SCAN on nine mostly stiff crystals without moments, the gap's dE/d ln V was on average 1.0 eV from the measured one and its dE/dP 7 meV per GPa, though a soft crystal's error per GPa can be many times that."}, "notes": ["The remaining notes are on the crystal's structure and ground state.", "In an intermetallic compound, boride, carbide or silicide of a transition metal, the gap in r²SCAN can be too wide as well as too narrow."], "caution": "Some of these results are doubtful; see the notes after them.", "values": {"gap_slope_with_pressure_meV_per_GPa": -2.5, "gap_slope_with_log_volume_eV": 0.48, "least_direct_gap_slope_with_log_volume_eV": 0.33, "hydrostatic_bulk_modulus_GPa": 189}, "structure": {"cell": {"a": 5.94}, "sites": [["Nb", "4a", 0, 0, 0], ["Rh", "4c", 0.25, 0.25, 0.25], ["Ge", "4b", 0.5, 0.5, 0.5]], "relaxed_in": "r²SCAN", "starting_structure": "a guess, made by putting other elements into a known structure and scaling its cell"}, "ground_state": {"method": "r²SCAN", "program": "dft", "energy_above_hull_meV_per_atom": 7, "band_gap_eV": 0.89, "magnetic_order": "none"}, "notes_on_the_results": {"notes": ["With 2% less and more volume (steps of 0.02 in ln V), and the shape and atoms relaxed, the pressure changes by +3.96 and −3.62 GPa, which is a bulk modulus of 189 GPa.", "The r²SCAN gap changes by −11 meV when squeezed and by +8 meV when stretched, so dE/d ln V is 0.48 eV and dE/dP is −2.5 meV per GPa.", "The least direct gap changes by −8 meV when squeezed and by +5 meV when stretched, so its dE/d ln V is 0.33 eV and its dE/dP is −1.7 meV per GPa.", "A slope of under 1 eV in the volume is within the method's error, so even its sign is unsure.", "The remaining notes are on the crystal's structure and ground state.", "The crystal lies 7 meV per atom above another structure of this formula, one from the Materials Project in space group Pnma."]}, "run_times": {"this_property": ["r²SCAN relaxation in a fixed cell, 3 runs (3 atoms, 9×9×9 k-mesh, 1 step): 5 to 6 s each on 4 vCPUs (AMD EPYC), summing to 17 s.", "r²SCAN single point with band energies, 3 runs (3 atoms, 6×6×6 k-mesh, bands at 34 k-points): 5 s each on 4 vCPUs (AMD EPYC), summing to 15 s.", "Together these used 2.1 vCPU-minutes."]}}